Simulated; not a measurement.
{"formula": "Sr2CeRhO6", "space_group": "P2_1/c", "property": "effective masses", "method": {"name": "r²SCAN without spin–orbit coupling or phonons, as the bare bands' conductivity masses, averaged over each edge's carriers at 300 K", "program": "The DFT code and BoltzTraP2 26.3.1", "known_error": "Our tests don't cover masses that fail their checks, or that are from a gap under 0.1 eV."}, "notes": ["Carrier masses, by BoltzTraP2 on the DFT code's bands in r²SCAN without spin–orbit coupling, whose gap is 0.08 eV. They are averaged over the carriers in all of a band edge's valleys at 300 K, with one relaxation time. Below, k is in the reciprocal axes of the conventional cell. The figures in these notes are only a guide, and aren't given as values.", "The remaining notes are on the crystal's structure and ground state.", "r²SCAN leaves the 4f electron of trivalent Ce at the Fermi level, which can make an insulator a metal. A partly filled 4f shell has several states in r²SCAN, and a calculation can end in one that is up to 0.1 eV per atom above the lowest.", "r²SCAN can choose the wrong magnetic order, or give one to a crystal that really has none."], "caution": "Some of these results are doubtful; see the notes after them.", "values": {"electron_mass_mₑ": null, "hole_mass_mₑ": null}, "structure": {"cell": {"a": 5.834, "b": 5.85, "c": 10.016, "beta": 125.11}, "sites": [["Sr", "4e", 0.2625, 0.0343, 0.7518], ["Ce", "2a", 0, 0, 0], ["Rh", "2d", 0.5, 0, 0.5], ["O", "4e", 0.1896, 0.0168, 0.2661], ["O", "4e", 0.2693, 0.7095, 0.0413], ["O", "4e", 0.3409, 0.2314, 0.0415]], "relaxed_in": "r²SCAN", "starting_structure": "a calculated one from the Alexandria database"}, "ground_state": {"method": "r²SCAN", "program": "dft", "energy_above_hull_meV_per_atom": 25, "magnetic_order": "ferromagnetic"}, "notes_on_the_results": {"notes": ["Electrons, whose edge lies at a point near k = (0.5, 0.42, 0): 1.88 mₑ normal to the ab plane, 9.00 along b and 18.0 along a, with a harmonic mean of 4.30. Their density-of-states mass, that of one band with both spins which would hold as many carriers as all their valleys do, is 6.89 mₑ. At the edge's own wavevector, the next band of its spin lies 0.01 eV higher. Among the states within 0.1 eV of the edge, that vertical distance falls to zero. The other spin's edge lies about 1.30 eV higher.", "Holes, whose edge lies at the zone-boundary point k = (0.5, 0.5, −0.5): 1.42 mₑ along b, 1.71 along a and 39.5 normal to the ab plane, with a harmonic mean of 2.28. Their density-of-states mass, that of one band with both spins which would hold as many carriers as all their valleys do, is 3.66 mₑ. Two bands of one spin meet at the edge, to within 5 meV. The other spin's edge lies about 0.25 eV lower.", "With a gap under 0.1 eV the masses are unsure, since a slight error in the levels could close it, or change a light mass greatly.", "The remaining notes are on the crystal's structure and ground state.", "Without a U, the gap in r²SCAN of a compound with moments on an open d shell can be several times too narrow.", "The ground state leaves out spin–orbit coupling, which is strong on Rh, and can change or remove the moments, and with them the order and any gap."]}, "run_times": {"this_property": ["r²SCAN single point with band energies, 6 runs (20 atoms, 336 k-points, spin-polarised): from 31 s (bands at 63 k-points) to 2.4 min (bands at 260 k-points) on 16 vCPUs, summing to 8.3 min.", "BoltzTraP2, band interpolation and Boltzmann transport (20 atoms, 10 bands, 577 irreducible k-points): 6 s on 4 vCPUs (AMD EPYC).", "Together these used 2.2 vCPU-hours."]}}